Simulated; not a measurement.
{"formula": "NbOF3", "space_group": "Aem2", "property": "refractive index and optical absorption", "method": {"name": "r²SCAN+rVV10 by independent particles, moved to HSE06's gap, without excitons, local fields, phonons or spin–orbit coupling", "program": "dft", "known_error": "In our tests on 54 crystals with direct gaps over 1.2 eV, it missed the refractive index measured below the gap by 3% on average, while Abbe numbers were about a quarter too high, and absorption near the edge was often only half the measured."}, "notes": ["Local fields would lower the index and the absorption most for light polarised perpendicular to its layers. In our tests on four layered semiconductors, that index less the one within the layers was 0.2 to 0.6 too high, so a large birefringence may be half the real one, and a small one many times too small or of the wrong sign.", "The onsets share the error of HSE06's gap. In our tests on 35 oxides of early transition metals to which it gave over 4 eV, HSE06's gap was always wider than the measured one, mostly an edge of absorption, by 1.0 eV on average.", "The remaining notes are on the crystal's structure and ground state.", "In a wide-gap oxide of Ti, V, Nb, Ta, Mo or W, the gap in r²SCAN+rVV10 is typically 0 to 15% below the measured edge of absorption, by our tests."], "structure": {"cell": {"a": 5.626, "b": 8.094, "c": 5.595}, "sites": [["Nb", "4c", 0.224, 0.25, 0], ["O", "4c", 0.001, 0.25, 0.2351], ["F", "4c", 0.497, 0.25, 0.7219], ["F", "8d", 0.264, 0.0215, 0.965]], "relaxed_in": "r²SCAN+rVV10", "starting_structure": "a calculated one from the Alexandria database"}, "values": {"refractive_index_at_long_wavelengths": 1.84, "electronic_permittivity": 3.4, "refractive_index_at_589_nm": 1.89, "refractive_index_at_589_nm_by_polarisation": {"along a": 1.86, "along b": 1.83, "along c": 1.97}, "birefringence_at_long_wavelengths": 0.109, "birefringence_at_589_nm": 0.14, "abbe_number": 28, "onset_of_direct_absorption_at_1_per_μm_eV": 4.4, "onset_above_band_gap_eV": 0.03, "onset_of_direct_absorption_at_10_per_μm_eV": 4.43, "direct_absorption_at_589_nm_per_μm": 0, "efficiency_of_an_ideal_solar_cell_0.5_μm_thick_by_direct_absorption_percent": 0.0}, "ground_state": {"method": "r²SCAN+rVV10", "program": "dft", "energy_above_hull_meV_per_atom": 9, "magnetic_order": "none"}, "notes_on_the_results": {"notes": ["Every transition is moved up by 1.01 eV, which makes the least direct gap 4.40 eV, as in HSE06. The band gap in HSE06 is 4.37 eV, and without phonons nothing is absorbed between the two.", "The transition across r²SCAN+rVV10's least direct gap, at Γ, is allowed: its Kane energy 2|p|²/m is 1.55 eV, as a mean over polarisations (0.00 along a, 0.00 along b and 4.7 along c).", "Some polarisation reaches 1 per μm at 4.40 eV, and at 5.75 eV all of them do, a spread of 1.35 eV. By axis, it is first reached at 5.53 eV along a, 5.75 eV along b and 4.40 eV along c.", "Up to 11 eV, the mean ε₂, smoothed by 0.1 eV, has 5 peaks, of which the lowest in energy and the most prominent are 1.3 at 5.2 eV, 5.1 at 6.3 eV, 5.3 at 7.5 eV and 2.4 at 8.4 eV.", "The remaining notes are on the crystal's structure and ground state.", "The crystal lies 9 meV per atom above another structure of this formula, one from our own calculations in space group Cmcm."]}, "run_times": {"this_property": ["HSE06 single point with band energies (10 atoms, 48 k-points, bands at 4 k-points): 12 s on 16 vCPUs (AMD EPYC).", "r²SCAN+rVV10 single point with independent-particle optics (10 atoms, 128 k-points, 64-point k-mesh for the optics, 79 bands, k·p interpolation between the k-points): 48 s on 4 vCPUs (AMD EPYC).", "r²SCAN+rVV10 single point with independent-particle optics (10 atoms, 128 k-points, 1 k-point for the optics, 26 empty bands): 22 s on 4 vCPUs (AMD EPYC).", "Together these used 7.9 vCPU-minutes."]}}